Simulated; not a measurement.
{"formula": "RbCuZrS3", "space_group": "Cmcm", "property": "electric field gradients and quadrupole couplings", "method": {"name": "r²SCAN", "program": "dft", "known_error": "In our tests on 74 crystals, 83 quadrupole couplings of various elements lay typically 10% from the measured ones, and within 25% four times in five, though small ones can be far off."}, "notes": ["The gradients are for atoms at rest. Vzz is the tensor's principal value of largest size. A coupling is the size of eQVzz/h, for the isotope's tabulated quadrupole moment Q (Stone, IAEA, INDC(NDS)-0833, 2021). A site's number counts its element's sites in the structure's order.", "The remaining notes are on the crystal's structure and ground state.", "r²SCAN puts Cu's and Ag's filled d levels too high, so such a compound's gap is typically 0.6 to 1.1 eV too narrow, and can close."], "structure": {"cell": {"a": 3.767, "b": 14.742, "c": 9.83}, "sites": [["Rb", "4c", 0, 0.2571, 0.25], ["Cu", "4c", 0, 0.5345, 0.25], ["Zr", "4a", 0, 0, 0], ["S", "4c", 0, 0.9416, 0.25], ["S", "8f", 0, 0.3841, 0.553]], "relaxed_in": "r²SCAN", "starting_structure": "a calculated one from the Alexandria database"}, "values": {"sites": {"Rb": {"Vzz_1e21_V_per_m2": 3.94, "asymmetry": 0.71, "isotope": "87Rb", "quadrupole_coupling_size_MHz": 12.7, "highest_NQR_line_MHz": 6.87}, "Cu": {"Vzz_1e21_V_per_m2": 0.78, "asymmetry": 0.43, "Vzz_axis": "along c", "isotope": "63Cu", "quadrupole_coupling_size_MHz": 4.14, "highest_NQR_line_MHz": 2.13}, "Zr": {"Vzz_1e21_V_per_m2": 2.37, "asymmetry": 0.14, "isotope": "91Zr", "quadrupole_coupling_size_MHz": 10.1, "highest_NQR_line_MHz": 3.02}, "S1": {"Vzz_1e21_V_per_m2": 2.06, "asymmetry": 0.26, "isotope": "33S", "quadrupole_coupling_size_MHz": 3.46, "highest_NQR_line_MHz": 1.75}, "S2": {"Vzz_1e21_V_per_m2": 3.13, "asymmetry": 0.36, "isotope": "33S", "quadrupole_coupling_size_MHz": 5.25, "highest_NQR_line_MHz": 2.68}}}, "ground_state": {"method": "r²SCAN", "program": "dft", "energy_above_hull_meV_per_atom": 0, "magnetic_order": "none"}, "notes_on_the_results": {"notes": ["By Löwdin's projections, Cu's d orbitals hold 9.72 electrons, and dxy + dx²−y² − (dxz + dyz)/2 − dz² is +0.06, with z along the axis of Vzz. These counts move charge from anions to cations, so they compare only between sites with like neighbours, and to about 0.03 electron. A positive imbalance makes Vzz more positive, but uneven p orbitals, which aren't counted, often outweigh it."]}, "run_times": {"this_property": ["r²SCAN single point with electric field gradients (12 atoms, 144 k-points): 21 s on 4 vCPUs (Intel Xeon).", "r²SCAN single point (12 atoms, 144 k-points): 30 s on 4 vCPUs (Intel Xeon).", "Together these used 3.4 vCPU-minutes."]}}